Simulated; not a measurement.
{"formula": "Sr6SnO8", "space_group": "Fm-3m", "property": "phonon spectrum", "method": {"name": "harmonic phonons by finite displacements in r²SCAN", "program": "The DFT code for the forces and phonopy 4.13 for the interpolation, with our own scripts for the force constants and sums", "known_error": "In our tests of r²SCAN on insulators without moments, the highest optical frequency at Γ, without any longitudinal shift, was typically 1.3% from the measured one (91 crystals) and the entropy at 298 K 1.2% (62), with nine in ten within about 6 and 4%, but one soft polar mode was 30% too low."}, "notes": ["The force constants are from frozen waves at 6 distinct wavevectors, on a superlattice that is at least 20 Å across.", "The LO–TO splitting is from Born charges and ε∞ found by perturbation theory with r²SCAN.", "The optical frequencies at Γ are without the shift of the longitudinal modes.", "The sums over the modes are given whether or not the crystal survives to each temperature, and leave out anharmonicity and thermal expansion.", "An instability between the calculated wavevectors could be missed, as could a weak one to a uniform strain.", "The Debye temperature is that of a Debye spectrum with the same mean frequency, and can lie far from the usual one, which rests on the sound waves.", "The dispersion's lines are in the reciprocal axes of the conventional cell, and run from Γ up to the wave that doubles the primitive cell. A point with * is interpolated, which is least sure for the lowest branches, and can make a real mode imaginary. At ζ = 0 the longitudinal modes have their shift for that direction.", "The values leave out spin–orbit coupling.", "The remaining notes are on the crystal's structure and ground state.", "The gap in r²SCAN is typically 20 to 30% too narrow, by our tests."], "structure": {"cell": {"a": 10.135}, "sites": [["Sr", "24d", 0, 0.25, 0.25], ["Sn", "4a", 0, 0, 0], ["O", "8c", 0.25, 0.25, 0.25], ["O", "24e", 0.2105, 0, 0]], "relaxed_in": "r²SCAN", "starting_structure": "a calculated one, made by putting other elements into a structure from the Materials Project or the Crystallography Open Database and relaxing it with the learned potential PET-OMat"}, "values": {"has_imaginary_modes": false, "highest_frequency_cm-1": 509, "optical_frequencies_at_gamma_cm-1": [74, 74, 74, 119, 119, 119, 125, 125, 130, 130, 130, 178, 178, 178, 208, 208, 208, 247, 277, 277, 277, 282, 282, 282, 288, 288, 288, 327, 327, 327, 335, 335, 335, 335, 335, 410, 410, 410, 459, 459, 459, 505], "highest_longitudinal_frequency_at_gamma_cm-1": 509, "frequencies_at_zone_boundary_cm-1": {"L": [69, 69, 75, 92, 92, 113, 113, 118, 130, 146, 146, 147, 147, 156, 156, 159, 172, 197, 197, 209, 214, 264, 265, 265, 295, 295, 304, 308, 308, 310, 313, 313, 334, 341, 341, 389, 389, 410, 410, 417, 417, 423, 459, 501, 505], "X": [73, 73, 79, 96, 96, 124, 124, 125, 129, 129, 137, 145, 149, 155, 174, 174, 179, 183, 183, 198, 213, 248, 248, 278, 289, 289, 295, 303, 303, 313, 313, 321, 345, 347, 356, 356, 411, 411, 414, 438, 439, 441, 441, 454, 503]}, "dispersion_cm-1": {"(ζ, 0, 0)": {"ζ = 0": [0, 0, 0, 74, 74, 74, 119, 119, 119, 125, 125, 130, 130, 132, 178, 178, 180, 208, 208, 226, 247, 277, 277, 282, 282, 282, 288, 288, 288, 314, 327, 327, 327, 335, 335, 335, 335, 404, 410, 410, 459, 459, 459, 505, 509], "ζ = 1/2": [50, 50, 77, 85, 85, 92, 119, 119, 125, 129, 136, 136, 136, 146, 170, 170, 180, 200, 200, 218, 231, 262, 262, 280, 284, 284, 299, 299, 310, 314, 319, 319, 330, 337, 345, 345, 372, 410, 410, 414, 449, 451, 451, 492, 505], "ζ = 1": [73, 73, 79, 96, 96, 124, 124, 125, 129, 129, 137, 145, 149, 155, 174, 174, 179, 183, 183, 198, 213, 248, 248, 278, 289, 289, 295, 303, 303, 313, 313, 321, 345, 347, 356, 356, 411, 411, 414, 438, 439, 441, 441, 454, 503]}, "(ζ, ζ, 0)": {"ζ = 0": [0, 0, 0, 74, 74, 74, 119, 119, 119, 125, 125, 130, 130, 132, 178, 178, 180, 208, 208, 226, 247, 277, 277, 282, 282, 282, 288, 288, 288, 314, 327, 327, 327, 335, 335, 335, 335, 404, 410, 410, 459, 459, 459, 505, 509], "ζ = 1/2": [69, 72, 82, 84, 93, 116, 119, 121, 125, 130, 130, 140, 149, 158, 160, 161, 189, 190, 198, 205, 219, 262, 264, 265, 288, 296, 303, 305, 308, 308, 315, 318, 336, 337, 347, 373, 388, 410, 412, 419, 419, 440, 461, 491, 505], "ζ = 1": [73, 73, 79, 96, 96, 124, 124, 125, 129, 129, 137, 145, 149, 155, 174, 174, 179, 183, 183, 198, 213, 248, 248, 278, 289, 289, 295, 303, 303, 313, 313, 321, 345, 347, 356, 356, 411, 411, 414, 438, 439, 441, 441, 454, 503]}, "(ζ, ζ, ζ)": {"ζ = 0": [0, 0, 0, 74, 74, 74, 119, 119, 119, 125, 125, 130, 130, 132, 178, 178, 180, 208, 208, 226, 247, 277, 277, 282, 282, 282, 288, 288, 288, 314, 327, 327, 327, 335, 335, 335, 335, 404, 410, 410, 459, 459, 459, 505, 509], "ζ = 1/4*": [46, 46, 75, 79, 82, 82, 118, 121, 121, 132, 132, 135, 135, 144, 170, 170, 183, 204, 204, 214, 235, 271, 272, 272, 285, 285, 299, 302, 302, 311, 320, 320, 331, 335, 335, 356, 356, 409, 409, 412, 446, 446, 460, 502, 509], "ζ = 1/2": [69, 69, 75, 92, 92, 113, 113, 118, 130, 146, 146, 147, 147, 156, 156, 159, 172, 197, 197, 209, 214, 264, 265, 265, 295, 295, 304, 308, 308, 310, 313, 313, 334, 341, 341, 389, 389, 410, 410, 417, 417, 423, 459, 501, 505]}}, "density_of_states": {"bin_width_cm-1": 40, "percent_of_modes": [0, 6, 10, 16, 10, 5, 7, 17, 8, 3, 10, 4, 4]}, "mean_frequency_cm-1": 255, "mean_frequency_by_element_cm-1": {"Sr": 144, "Sn": 195, "O": 345}, "debye_temperature_of_the_mean_frequency_K": 489, "widest_gap_cm-1": 0, "zero_point_energy_meV_per_atom": 47.4, "vibrational_free_energy_meV_per_atom": {"50 K": 47, "100 K": 45, "200 K": 32, "298 K": 11, "600 K": -96, "1000 K": -295}, "vibrational_entropy_J_per_K_mol_atoms": {"50 K": 1.8, "100 K": 6.8, "200 K": 17.1, "298 K": 25.2, "600 K": 41.3, "1000 K": 53.7}, "isochoric_heat_capacity_J_per_K_mol_atoms": {"50 K": 4.2, "100 K": 10.8, "200 K": 18.6, "298 K": 21.6, "600 K": 24.0, "1000 K": 24.6}, "isochoric_specific_heat_at_298_K_J_per_g_K": 0.419, "mean_on_site_force_constant_N_per_m": {"Sr": 125, "Sn": 344, "O": 119}, "rms_displacement_along_one_axis_at_298_K_Å": {"Sr": 0.082, "Sn": 0.062, "O": 0.083}, "rms_displacement_along_one_axis_at_0_K_Å": {"Sr": 0.04, "Sn": 0.031, "O": 0.058}}, "ground_state": {"method": "r²SCAN", "program": "dft", "energy_above_hull_meV_per_atom": 31, "magnetic_order": "none"}, "notes_on_the_results": {"notes": ["The zone's boundary is listed only where a wave doubles the cell. The softest mode there has 80% of its kinetic energy on Sr and 12% on Sn, and moves the atoms mostly across the wavevector. Sr moves furthest.", "The spectrum has no gap wider than 6 cm⁻¹."]}, "run_times": {"this_property": ["r²SCAN single point, 7 runs (15 atoms, 4×4×4 k-mesh): 9 to 19 s each on 4 vCPUs (AMD EPYC), summing to 2.0 min.", "r²SCAN single point, 27 runs: from 13 s (30 atoms, 32 k-points) to 43 s (60 atoms, 16 k-points) on 16 vCPUs (AMD EPYC), summing to 11 min.", "r²SCAN DFPT permittivity and Born charges with their ground state (15 atoms, 4×4×4 k-mesh, further k-points of its own for the field's response): 12 s on 16 vCPUs (AMD EPYC).", "phonopy, phonon spectrum and thermal properties from given force constants (15 atoms): 4 s on 4 vCPUs (AMD EPYC).", "phonopy, phonon density of states from given force constants (15 atoms): 3 s on 4 vCPUs (AMD EPYC).", "phonopy, phonon dispersion from given force constants (15 atoms): 2 s on 4 vCPUs (AMD EPYC).", "Together these used 3.2 vCPU-hours."]}}